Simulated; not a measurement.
{"formula": "YAuSe2", "space_group": "Pc", "property": "Bader charges", "method": {"name": "r²SCAN, with Bader's analysis of the density", "program": "our DFT code", "known_error": "In our tests on over 100 crystals, our DFT code's and VASP's mean charges of an element differed by 0.01 e in the median, and by about 0.3 e at most, in perchlorates, where our DFT code's match a calculation with all the electrons."}, "notes": ["Sites are numbered by element in the order of the structure's list, and are given only where an element's atoms differ by 0.05 e or more.", "A Bader charge is not an oxidation state: in a salt it's usually smaller, and in an alloy it also counts how the atoms share the space.", "Our own script averages the atoms' charges, and gives any maximum of the density on a bond between two like atoms of a non-metal or metalloid to those atoms.", "The values leave out spin–orbit coupling."], "caution": "The crystal's structure or ground state is in some doubt; see the notes after the results.", "structure": {"cell": {"a": 6.512, "b": 3.968, "c": 7.644, "beta": 106.91}, "sites": [["Y", "2a", 0, 0.0013, 0], ["Au", "2a", 0.3832, 0.4996, 0.5955], ["Se", "2a", 0.3682, 0.0952, 0.3416], ["Se", "2a", 0.8405, 0.4923, 0.7105]], "relaxed_in": "r²SCAN", "starting_structure": "a calculated one from the Alexandria database"}, "values": {"mean_charges_e": {"Y": 1.93, "Au": -0.15, "Se": -0.89}, "charges_of_unlike_sites_e": {"Se1": -0.56, "Se2": -1.22}, "mean_basin_volumes_Å3": {"Y": 15.3, "Au": 22.8, "Se": 28.2}}, "ground_state": {"method": "r²SCAN", "program": "our DFT code", "energy_above_hull_meV_per_atom": 104, "magnetic_order": "none"}, "notes_on_the_results": {"notes": ["The remaining notes are on the crystal's structure and ground state.", "Another structure of this formula, one built by analogy with a form of YAgSe₂, in space group Pnma, lies 47 meV per atom below the crystal.", "At its size, the gap in r²SCAN is typically 20 to 40% too narrow, by our tests, and can be under half the real one."]}, "run_times": {"this_property": ["Our DFT code, r²SCAN single point with Bader charges (8 atoms, 200 k-points): 42 s on 4 vCPUs (Intel Xeon)."]}}